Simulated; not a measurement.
{"formula": "InAlSe2", "space_group": "C2/c", "property": "large polarons", "method": {"name": "r²SCAN+rVV10, by Fröhlich's model and Feynman's solution of it, from the band masses, the Born charges and the vibrations at Γ, with the response to a field in r²SCAN", "program": "dft", "known_error": "In our tests on six simple semiconductors and halides, the electrons' coupling lay within 20% of the value that follows from measurements in five (listed by Devreese, arXiv:cond-mat/0004497) and was half of it in CuCl (whose measured phonon we took from memory), and holes, edges of d or f bands and compounds of Pb, Bi or Po weren't tested."}, "notes": ["Spin–orbit coupling is left out. Where an edge is made of the levels of In or Se, other than s levels, it can change that carrier's mass severalfold, and the other values change with the mass.", "Masses are in electron masses, at the polar phonons' energy from each band edge, and α is the Fröhlich coupling. The model leaves out short-range forces, which can trap a carrier whatever its α.", "Here k is in the reciprocal vectors of the cell that is given."], "caution": "Some of these results are doubtful; see the notes after them.", "structure": {"cell": {"a": 10.271, "b": 8.304, "c": 6.141, "beta": 126.98}, "sites": [["In", "4e", 0, 0.0572, 0.25], ["Al", "4e", 0, 0.5076, 0.25], ["Se", "8f", 0.1588, 0.3426, 0.6525]], "relaxed_in": "r²SCAN+rVV10", "starting_structure": "a calculated one from the Alexandria database"}, "values": {"electron_frohlich_coupling": null, "electron_polaron_binding_meV": null, "electron_polaron_mass_m_e": null, "hole_frohlich_coupling": null, "hole_polaron_binding_meV": null, "hole_polaron_mass_m_e": null, "mean_longitudinal_polar_phonon_meV": null}, "ground_state": {"method": "r²SCAN+rVV10", "program": "dft", "energy_above_hull_meV_per_atom": 43, "magnetic_order": "none"}, "notes_on_the_results": {"notes": ["A polar vibration is so soft that the coupling depends on small errors in the forces. The lowest polar one lies at 7i cm⁻¹, and its kinetic energy is 62% In and 33% Se. Adding (2.5 meV)² to the square of each vibration's energy changes the coupling by more than our limit of 8%.", "ε∞ is 9.22 and ε₀ is too large to be sure of, and 1/ε∞ − 1/ε₀, as a mean over directions, is 0.109. The longitudinal polar modes that screen most lie between 2 and 44 meV. One mean stands for them only roughly. Of all this, only ε∞ counts as a value.", "Electrons, at the zone-boundary point k = (0, 1, 0): the conductivity mass is 0.23, and α uses ⟨√m⟩² = 0.26. Summed over the polar modes, α is 2.82, and with a mean phonon of 7 meV the length √(ħ/2mω) is 45.2 Å. The polaron is bound by 21.1 meV, and its mass is 0.44. With the band's anisotropy, the coupling is taken to add to the polaron's mass as α = 3.10 would in a round band. By direction and band, the masses run from about 0.12 to 0.45 or more, so one mass stands for them only roughly. None of these numbers for the electrons counts as a value, since they rest on that soft vibration.", "Holes, at a point near k = (0.44, 0, −0.44): the conductivity mass is 0.42, and α uses ⟨√m⟩² = 0.43. Summed over the polar modes, α is 3.47, and with a mean phonon of 7 meV the length √(ħ/2mω) is 34.7 Å. The polaron is bound by 27.0 meV, and its mass is 0.94. None of these numbers for the holes counts as a value, since they rest on that soft vibration.", "The lowest vibration at Γ, at 7i cm⁻¹, is too near zero to tell whether the crystal would distort.", "With so narrow a calculated gap, ε∞ and a light band's mass can be far off, and the polarons' values with them.", "The remaining notes are on the crystal's structure and ground state.", "The crystal lies 43 meV per atom above another structure of this formula, one from OQMD in space group I4/mcm.", "In r²SCAN+rVV10, a gap as narrow as this crystal's is often half the real one, or less."]}, "run_times": {"this_property": ["r²SCAN+rVV10 finite-difference Γ-point phonons with their ground state, 2 runs (8 atoms): 2.2 min (192 k-points) and 6.6 min (720 k-points) on 16 vCPUs (Intel Xeon).", "r²SCAN DFPT permittivity and Born charges with their ground state (8 atoms, 192 k-points, further k-points of its own for the field's response): 54 s on 16 vCPUs (AMD EPYC).", "r²SCAN+rVV10 single point with band energies, 2 runs (8 atoms, 108 k-points): 7 s (bands at 105 k-points) and 11 s (bands at 197 k-points) on 16 vCPUs (Intel Xeon).", "r²SCAN+rVV10 single point with band energies (8 atoms, 108 k-points, bands at 1 k-point): 13 s on 4 vCPUs (Intel Xeon).", "Together these used 2.7 vCPU-hours."]}}